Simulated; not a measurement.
{"formula": "La2TiO5", "space_group": "Pnma", "property": "elastic stiffness", "method": {"name": "r²SCAN, from the stresses under small strains with the atoms relaxed, at 0 K", "program": "dft", "known_error": "In our tests of r²SCAN on semiconductors and insulators without moments, the bulk modulus was typically 6% from the measured one (167 crystals), and the shear modulus 4%, mostly too high (57)."}, "notes": ["The remaining notes are on the crystal's structure and ground state.", "In a wide-gap oxide of Ti, V, Nb, Ta, Mo or W, the gap in r²SCAN is typically 0 to 15% below the measured edge of absorption, by our tests."], "caution": "Some of these results are doubtful; see the notes after them.", "values": {"bulk_modulus_GPa": null, "shear_modulus_GPa": null, "young_modulus_GPa": null, "poisson_ratio": null, "elastically_stable": null, "elastic_constants_GPa": null, "density_g_per_cm3": 5.44}, "measured": ["Measured: density 5.5 g/cm³.", "Measured: density 5500 kg/m³."], "structure": {"cell": {"a": 11.037, "b": 3.929, "c": 11.432}, "sites": [["La", "4c", 0.096, 0.25, 0.2157], ["La", "4c", 0.1364, 0.25, 0.5607], ["Ti", "4c", 0.1934, 0.25, 0.8722], ["O", "4c", 0.0384, 0.25, 0.83], ["O", "4c", 0.2264, 0.25, 0.0337], ["O", "4c", 0.2618, 0.25, 0.3758], ["O", "4c", 0.281, 0.25, 0.7298], ["O", "4c", 0.4915, 0.25, 0.102]], "relaxed_in": "r²SCAN", "starting_structure": "a measured one from the Crystallography Open Database"}, "ground_state": {"method": "r²SCAN", "program": "dft", "energy_above_hull_meV_per_atom": 0, "magnetic_order": "none"}, "notes_on_the_results": {"notes": ["Two cells with opposite strains lie on average 0.04 meV per atom lower than they would if their stress were linear in the strain, so the stresses give no reliable elastic constants. That happens where the structure is a shallow saddle at 0 K, so that a small strain of either sign tips its atoms off their places.", "A linear fit to the stresses all the same gives, in GPa, C₁₁ = 180, C₁₂ = 90.7, C₁₃ = 95.0, C₂₂ = 227, C₂₃ = 103, C₃₃ = 153, C₄₄ = 68.8, C₅₅ = 50.4, C₆₆ = 53.4 (atoms relaxed under strains of about 1%, x along a and y in the plane of a and b). Hill's mean of those gives a bulk modulus of 125 GPa and a shear modulus of 51.0 GPa. These numbers may be far off, and don't count as results."]}, "run_times": {"this_property": ["r²SCAN relaxation in a fixed cell for the elastic constants, 7 runs (32 atoms, 40 k-points): from 21 s (2 steps) to 3.5 min (7 steps) on 16 vCPUs, summing to 11 min."]}}